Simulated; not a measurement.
{"formula": "U3Pt3Sb4", "space_group": "I-43d", "property": "relaxed structure and formation energy", "method": {"name": "r²SCAN", "program": "dft", "known_error": "On compounds of Pa to Cm in our tests, with or without rVV10, it missed over 50 measured formation enthalpies by 0.07 to 0.08 eV per atom and 147 volumes by 2.2% on average. Its competing phases and elements may have used any of our builds. Put on one zero, their energies agreed within 0.13 meV per atom in nine of ten, but about one magnetic run in fifty ended in another state."}, "notes": ["A learned potential took the relaxation's first steps, and DFT finished it. No distortion of lower symmetry was looked for, except any that an order of spins or orbitals brings, so the crystal may be unstable against one.", "The values with spin–orbit coupling rest on a further run, with no atom moved and the spins started along c. All the others leave it out. With Pa to Cm we haven't tested the coupling's effect on the formation energy against measurement, and it can differ much between functionals and between programs.", "The hull is built from a list of measured and predicted phases of these elements, in the same method. Most of those were relaxed by a learned potential and then loosely by DFT, which in a few left the potential's cell as it was.", "In our tests the cohesive energies of 22 transition metals missed by 0.4 eV per atom on average, and a compound carries its elements' errors in proportion.", "In our tests the cohesive energies of Th to Cm missed by up to 1 eV per atom.", "The formation energy is relative to α-U, fcc Pt and rhombohedral Sb.", "Our list of phases has no other structure of this formula, so none was compared.", "A partly filled 5f shell has several states in r²SCAN, and a calculation can end in one that is up to 0.1 eV per atom above the lowest, with another gap and another ranking of the magnetic orders.", "The moments on uranium are the spins alone, without the orbital moment, which opposes the spin and is usually as large or larger. The real moments on uranium, and their order, may be quite different, or they may vanish.", "Uranium has no stable isotope, so this crystal is radioactive.", "r²SCAN can choose the wrong magnetic order, or give one to a crystal that really has none."], "caution": "Some of these results are doubtful; see the notes after them.", "values": {"formation_energy_eV_per_atom": -0.879, "energy_above_hull_meV_per_atom": 0, "cohesive_energy_eV_per_atom": 5.24, "band_gap_eV": 0.23, "gap_is_direct": false, "least_direct_gap_eV": 0.34, "density_g_per_cm3": 12.68, "volume_Å3_per_atom": 23.4, "magnetic_order": "antiferromagnetic", "kind_of_order_is_decided_in_this_method": true, "net_moment_μB_per_formula_unit": 0.0, "formation_energy_with_spin_orbit_eV_per_atom": -0.875, "band_gap_with_spin_orbit_eV": 0.27, "dimensions_of_bonding": 3, "is_polar": false, "nearest_neighbours_Å": {"Pt–Sb": 2.75, "U–Pt": 3.0}, "neighbours": {"U": "4 Pt at 3.00 Å and 8 Sb (4 at 3.35 and 4 at 3.42 Å)", "Pt": "4 Sb at 2.75 Å and 4 U at 3.00 Å", "Sb": "3 Pt at 2.75 Å and 6 U (3 at 3.35 and 3 at 3.42 Å)"}, "shortest_distances_of_other_pairs_Å": {"Sb–Sb": 3.62}, "lowest_mixture_of_other_formulas": [{"formula": "UPtSb", "space_group": "P6_3/mmc", "share_of_atoms": 0.75, "formation_energy_eV_per_atom": -0.809, "structure_is_by_analogy": true}, {"formula": "U2PtSb4", "space_group": "P-4m2", "share_of_atoms": 0.175, "formation_energy_eV_per_atom": -0.678, "structure_is_by_analogy": true}, {"formula": "PtSb2", "space_group": "Pa-3", "share_of_atoms": 0.075, "formation_energy_eV_per_atom": -0.53, "structure_is_from": "the Materials Project"}], "energy_above_that_mixture_meV_per_atom": -113}, "structure": {"cell": {"a": 9.782}, "sites": [["U", "12a", 0.375, 0, 0.25], ["Pt", "12b", 0.875, 0, 0.25], ["Sb", "16c", 0.0866, 0.0866, 0.0866]], "relaxed_in": "r²SCAN", "before_relaxation": {"source": "a calculated one from the Materials Project", "space_group": "I-43d", "cell": {"a": 9.76}, "sites": [["U", "12a", 0.375, 0, 0.25], ["Pt", "12b", 0.875, 0, 0.25], ["Sb", "16c", 0.089, 0.089, 0.089]]}}, "notes_on_the_results": {"notes": ["The relaxed crystal is itself among the listed phases, one from the Materials Project, and the Materials Project or the COD lists a sample in its space group.", "In its magnetic order, a distortion shifts atoms by up to 0.02 Å, which is averaged out in the structure that is given.", "The band gap is indirect, from H to a point near k = (0.26, 0.17, 0). The least direct gap lies at H. Here k is in the reciprocal axes of the conventional cell.", "Spin–orbit coupling changes the gap by at most a third, and on average narrows the direct gaps by under a third of the least one, so the bands are taken not to be inverted by it. Its band edges weren't searched for again with spin–orbit coupling, so its gap with that may be too wide.", "Without spin–orbit coupling, a narrow gap in r²SCAN of a compound of Sb, Te, Hg or Tl can be too wide as well as too narrow."]}, "run_times": {"relaxation_and_ground_state": ["r²SCAN single point, 6 runs (20 atoms): from 20 s (4×4×4 k-mesh, light settings) to 1.9 min (3×3×3 k-mesh, spin-polarised) on 4 vCPUs, summing to 7.4 min.", "r²SCAN single point, 9 runs (spin-polarised): from 33 s (20 atoms, 4×4×4 k-mesh, light settings) to 12 min (40 atoms, 64 k-points) on 16 vCPUs (AMD EPYC), summing to 28 min.", "r²SCAN relaxation (20 atoms, 4×4×4 k-mesh, spin-polarised, 5 steps): 23 min on 4 vCPUs (Intel Xeon Platinum 8259CL).", "r²SCAN relaxation (20 atoms, 4×4×4 k-mesh, spin-polarised, 5 steps): 21 min on 16 vCPUs (AMD EPYC).", "r²SCAN relaxation, with its SCF unconverged (40 atoms, 32 k-points, spin-polarised): 22 min on 16 vCPUs (AMD EPYC).", "r²SCAN relaxation, unfinished (40 atoms, 32 k-points, spin-polarised): 5.0 h on 32 vCPUs (AMD EPYC).", "r²SCAN single point with band energies, 4 runs (20 atoms, spin-polarised): from 56 s (3×3×3 k-mesh, bands at 17 k-points) to 3.2 min (128 k-points, bands at 78 k-points) on 16 vCPUs (AMD EPYC), summing to 9.6 min.", "r²SCAN+SOC single point with band energies (20 atoms, 3×3×3 k-mesh, bands at 17 k-points): 2.8 min on 16 vCPUs (AMD EPYC).", "Together these used 184 vCPU-hours."]}}